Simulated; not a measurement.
{"formula": "MnGeAs2", "space_group": "I-42d", "property": "relaxed structure and ground state", "method": {"name": "SCAN", "program": "VASP 6.6.1", "in_general": "The crystal is relaxed with density functional theory in VASP, a plane-wave PAW code, using SCAN, a meta-GGA functional, with spin. DFT starts from a learned potential's guess (PET-MAD or PET-OMat) where that lies near the starting structure, and from the starting structure too where the guess goes far. A few collinear magnetic orders are tried wherever a moment survives, and the relaxation keeps the starting symmetry unless such an order lowers it. All this is at 0 K, for perfectly ordered crystals, without zero-point energy, spin–orbit coupling, a Hubbard U or long-range dispersion forces. VASP gives the energies, forces and stresses, and our own optimiser moves the atoms and the cell, with the stress corrected for the finite cutoff."}, "values": {"volume_Å3_per_atom": 23.25, "density_g_per_cm3": 4.95, "formation_energy_eV_per_atom": -0.139, "band_gap_eV": 0.99, "least_direct_gap_eV": 1.27, "magnetic_order": "antiferromagnetic", "net_spin_moment_μB_per_formula_unit": 0.0, "largest_atomic_spin_moment_μB": 4.05}, "structure": {"cell": {"a": 5.797, "c": 11.069}, "sites": [["Mn", "4a", 0, 0, 0], ["Ge", "4b", 0, 0, 0.5], ["As", "8d", 0.2594, 0.25, 0.125]], "relaxed_in": "SCAN", "starting_structure": "a calculated one from the Alexandria database", "before_relaxation": {"space_group": "I-42d", "cell": {"a": 5.791, "c": 11.388}, "sites": [["Mn", "4a", 0, 0, 0], ["Ge", "4b", 0, 0, 0.5], ["As", "8d", 0.2445, 0.25, 0.125]]}}, "notes_on_the_results": {"notes": ["Relaxed MnGeAs₂: space group I-42d, 8 atoms in the primitive cell, 23.25 Å³ per atom, 4.95 g/cm³", "Neighbours: Mn has 4 As at 2.51 Å [MnAs₄ tetrahedron]. Ge has 4 As at 2.44 Å [GeAs₄ tetrahedron]. As has 2 Ge at 2.44 Å and 2 Mn at 2.51 Å.", "Formation energy: −0.139 eV per atom, from antiferromagnetic δ-Mn (space group Im-3m, not its usual form), Ge (space group Fd-3m) and grey As (space group R-3m).", "Magnetism: antiferromagnetic, with no net moment. Spins are opposed in all of the Mn–Mn pairs at 4.01 Å and in none at 5.80 Å. The spins form alternating (001) layers, 2.8 Å apart. The moments within atomic spheres, whose radii are about 0.4 of each atom's shortest bond and so grow with it, are Mn ±4.05 μB.", "This is the lowest state found from six collinear starts. On the structure relaxed from parallel spins, rougher runs with fewer k-points give the states these energies in meV per Mn, by the share of Mn–Mn pairs that are opposed: this order (all at 4.04 Å and none at 5.82 Å), −120; 3/4 at 4.04 Å and half at 5.82 Å, −99; half at 4.04 Å and none at 5.82 Å, −72; half at 4.04 Å and all at 5.82 Å, −68; parallel, 0. With each relaxed and with the full k-points, this state lies 127 meV per Mn below parallel spins. The list leaves out further states, from −60 up. In the list, the state at 0 is a metal.", "Band gap (SCAN): 0.99 eV, indirect, from Γ to the zone-boundary point k = (0, 0, 1). The least direct gap is 1.27 eV, at a point near k = (0, 0, 0.15). Here k is in the reciprocal axes of the conventional cell."]}, "run_times": {"this_calculation": ["The learned potential PET-OMat, first guess at the structure, which DFT may not use (8 atoms): 14 s on 4 vCPUs (AMD EPYC).", "VASP, SCAN single point, 4 runs (8 atoms, spin-polarised, light settings): from 3.7 min (32 k-points) to 6.3 min (147 k-points) on 4 vCPUs (AMD EPYC), summing to 22 min.", "VASP, SCAN single point, 6 runs (spin-polarised): from 4.6 min (8 atoms, 5×5×5 k-mesh) to 18 min (16 atoms, 64 k-points, light settings) on 16 vCPUs, summing to 68 min.", "The learned potential PET-OMat, finite-difference Hessian to precondition DFT's relaxation, 3 runs (8 atoms): 9 to 12 s each on 4 vCPUs (Intel Xeon), summing to 31 s.", "VASP, SCAN relaxation, 3 runs (8 atoms, spin-polarised): from 9.7 min (32 k-points, 3 steps) to 25 min (5×5×5 k-mesh, 6 steps) on 16 vCPUs, summing to 47 min.", "VASP, SCAN single point with band energies (8 atoms, 5×5×5 k-mesh, bands at 62 k-points, spin-polarised): 12 min on 16 vCPUs (AMD EPYC).", "Together these used 35 vCPU-hours."]}}